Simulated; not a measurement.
{"formula": "Ag2SiS3", "space_group": "P2_1/c", "property": "dielectric response", "method": {"name": "r²SCAN perturbation theory, at 0 K", "program": "dft", "known_error": "In our tests against measurements, in r²SCAN, electronic permittivities over 5, in transition metals' compounds, were typically 16% too high (12 crystals), and static ones under 20 in those compounds were 13% off (10, mostly measured at room temperature)."}, "notes": ["The indices and the reflectance, at normal incidence, hold well below the gap and above the vibrations, and the polarisability is by Clausius and Mossotti's relation. A single permittivity is a mean over directions, and the single index and the reflectance follow from the mean electronic permittivity. The principal indices are listed lowest first, and the birefringence is their spread.", "Tensors have x along a and y in the plane of a and b, and a Born tensor is that of the atom at its site's listed position, with a row for each direction of the field. An element's sites are numbered in the structure's order.", "The listed frequencies are harmonic, at Γ and transverse, with each degenerate set given once. Stability away from Γ wasn't calculated.", "The remaining notes are on the crystal's structure and ground state.", "r²SCAN puts Cu's and Ag's filled d levels too high, so such a compound's gap is typically 0.6 to 1.1 eV too narrow, and can close."], "caution": "The crystal's structure or ground state is in some doubt; see the notes after the results.", "structure": {"cell": {"a": 6.642, "b": 6.657, "c": 13.241, "beta": 118.19}, "sites": [["Ag", "4e", 0.0089, 0.1092, 0.3931], ["Ag", "4e", 0.2559, 0.5299, 0.7522], ["Si", "4e", 0.3447, 0.6547, 0.4995], ["S", "4e", 0.0589, 0.7499, 0.3485], ["S", "4e", 0.3478, 0.1705, 0.0199], ["S", "4e", 0.391, 0.7035, 0.1501]], "relaxed_in": "r²SCAN", "starting_structure": "a calculated one from the Materials Project"}, "values": {"static_permittivity": 10.3, "electronic_permittivity": 5.82, "ionic_permittivity": 4.53, "refractive_index": 2.41, "principal_refractive_indices": [2.37, 2.433, 2.434], "birefringence": 0.063, "reflectance_below_the_gap": 0.171, "electronic_polarisability_Å3_per_formula_unit": 19.0, "static_permittivity_tensor": [[9.13, 0, -1.09], [0, 10.0, 0], [-1.09, 0, 11.9]], "electronic_permittivity_tensor": [[5.86, 0, 0.12], [0, 5.92, 0], [0.12, 0, 5.68]], "born_charges_e": [{"site": "Ag1", "mean": 1.07, "tensor": [[1.11, -0.07, 0.04], [-0.05, 1.13, -0.02], [-0.06, -0.01, 0.98]]}, {"site": "Ag2", "mean": 1.18, "tensor": [[1.22, 0, 0.07], [0.01, 1.23, 0.07], [-0.07, 0.02, 1.11]]}, {"site": "Si", "mean": 2.64, "tensor": [[2.37, -1.22, -0.37], [-1.19, 2.4, -0.38], [0.37, 0.11, 3.16]]}, {"site": "S1", "mean": -1.74, "tensor": [[-1.35, 0.15, -0.32], [0.2, -1.49, 0.41], [-0.39, 0.31, -2.4]]}, {"site": "S2", "mean": -1.52, "tensor": [[-1.94, -0.34, 0.12], [-0.33, -1.95, -0.15], [-0.19, 0.14, -0.68]]}, {"site": "S3", "mean": -1.63, "tensor": [[-1.41, -0.23, 0.47], [-0.18, -1.31, 0.39], [0.34, 0.39, -2.17]]}], "infrared_active_frequencies_cm-1": [27, 35, 35, 39, 44, 61, 65, 74, 78, 89, 110, 119, 121, 138, 140, 152, 157, 185, 199, 245, 248, 259, 268, 268, 270, 377, 377, 485, 486, 518, 518, 551, 592], "permittivity_that_each_adds": [0.51, 0.55, 0.13, 0.38, 0.0, 0.41, 0.0, 0.01, 0.06, 0.64, 0.05, 0.26, 0.11, 0.17, 0.09, 0.09, 0.0, 0.01, 0.04, 0.09, 0.04, 0.04, 0.0, 0.04, 0.04, 0.02, 0.02, 0.21, 0.2, 0.02, 0.01, 0.26, 0.0], "other_optical_frequencies_cm-1": [30, 32, 35, 40, 40, 47, 50, 61, 61, 67, 75, 85, 116, 129, 146, 160, 163, 164, 184, 184, 204, 205, 245, 253, 277, 278, 281, 283, 393, 394, 402, 405, 541, 542, 551, 552], "highest_polar_longitudinal_frequency_cm-1": 592}, "ground_state": {"method": "r²SCAN", "program": "dft", "energy_above_hull_meV_per_atom": 3, "magnetic_order": "none"}, "notes_on_the_results": {"notes": ["Of the 4.53 that the ions add to the mean permittivity, 0.64 comes from the vibration at 89 cm⁻¹ (kinetic energy 48% Ag, 39% S and 13% Si), 0.55 from that at 35 cm⁻¹ (79% Ag and 17% S) and 0.51 from that at 27 cm⁻¹ (92% Ag). The polar vibrations' mean frequency, weighted by what each adds and taken over inverse squares, is 50 cm⁻¹.", "The lowest optical vibration's kinetic energy is 92% Ag, and the highest one's 62% Si and 38% S.", "The structure's symmetry forbids piezoelectricity.", "The remaining notes are on the crystal's structure and ground state.", "Learned potentials relaxed some other structures of this formula and put them higher, and DFT didn't calculate them, so one may still be lower."]}, "run_times": {"this_property": ["r²SCAN DFPT Γ-point phonons, permittivity and Born charges with their ground state (24 atoms, 36 k-points, 256-point k-mesh for the field's response in a reduced basis): 20 min on 16 vCPUs (AMD EPYC)."]}}